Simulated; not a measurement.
{"material": "amorphous SiO₂/largely crystalline HfO₂ with an oxide layer of 50% Gd and 50% Sm", "family": "dipole layers between amorphous silica and largely crystalline hafnia", "design": {"dopant": "Sm", "codopant": "Gd", "share": 50}, "added_cations_1e14_per_cm2": {"Gd": 3.63, "Sm": 3.63}, "method": "Learned potentials made this structure. NEP89 quenched the two films, and PET-MAD relaxed them, and then, with every mass set to 25 u, melted the middle of the stack at 5000 K, held it at 3200 K for 4.5 ps, cooled it to 1400 K in 9 ps and then to 100 K, and relaxed it. r²SCAN in VASP at 420 eV (PAW, Γ point, dipole correction) then relaxed it for up to 12 steps, towards 0.12 eV/Å. Atoms tagged 0 stayed where the potentials put them, and those tagged 2 moved as one body. A threshold shift is the vacuum step of a blank, which is the same stack with a layer of HfO₂, less this stack's. The learned potential is poor for open 4f shells, so it melted Y in place of Gd, and only the DFT relaxation tells the two apart. There Gd is trivalent, with its 4f electrons held in the core, so their levels are left out of the gap. The learned potential is poor for open 4f shells, so it melted Y in place of Sm, and only the DFT relaxation tells the two apart. There Sm is trivalent, with its 4f electrons held in the core, so their levels are left out of the gap. Our DFT code has no PAW file of Eu, Gd or Yb with 4f in the core, so VASP calculated these cells. The undoped ones are our DFT code's.", "check_against_measurements": "This method missed its check: for six elements, differences between mean shifts were 0.32 V off, where 0.25 was allowed and predicting no change gives 0.44. That supports a large change's direction, and not its size. The other quantities are unchecked. Measured with Gd alone, in other stacks: about −0.35 V from a cap of unknown dose, though +0.11 V without the gate's silicon overlayer (Caraveo-Frescas et al., Applied Physics Letters, 2012). No measured shift was compared for Sm.", "limits": "There is no silicon channel, gate metal or fixed charge, and the layer was put at the interface by hand. The potentials have no explicit long-range electrostatics. PET-MAD's energies favour large dipoles more than r²SCAN's do, so it probably exaggerates differences between layers. The slab's free faces can set its gap. The melt's height is fixed by an assumed volume for each oxide, which the added thickness mostly repeats.", "note": "This is one small glass. Its step scatters from glass to glass by 0.6 to 1.2 V, depending on the layer, so only the mean of many is a prediction. A state's shares are of its weight inside VASP's PAW spheres, and another division would give other shares.", "caution": "Some of these results are doubtful; see the notes after them.", "zero_of_the_shifts": "The blank only adds HfO₂ to HfO₂, which should shift nothing, yet its vacuum step lies 0.26 ± 0.05 V from that of the stack with no layer, for an unknown cause. So the zero of these shifts is unsure by about that much, and those from the blank were mostly more negative than the measured ones.", "threshold_shift_of_all_cells_V": {"mean": -0.564, "standard_error": 0.083, "cells": 127, "mean_from_the_stack_with_no_layer": -0.296}, "r2SCAN": {"vacuum_step_hafnia_less_silica_eV": -2.891, "slab_gap_eV": 3.363, "highest_filled_state_shares": {"O": 0.98, "Si": 0.01, "Hf": 0.0, "Gd": 0.01, "Sm": 0.0}, "lowest_empty_state_shares": {"O": 0.15, "Si": 0.0, "Hf": 0.8, "Gd": 0.04, "Sm": 0.0}, "threshold_shift_V": 0.995, "largest_force_left_eV_per_angstrom": 0.079, "dopants": {"Gd": {"effective_coordination_number": 4.75, "oxygen_bond_angstrom": 2.265, "share_of_its_oxygens_on_Si": 0.53, "share_of_its_oxygens_on_Hf": 0.4}, "Sm": {"effective_coordination_number": 4.99, "oxygen_bond_angstrom": 2.296, "share_of_its_oxygens_on_Si": 0.67, "share_of_its_oxygens_on_Hf": 0.33}}, "Si_O_Si_bridges": 40, "oxygens_on_one_Si": 17, "O_O_bonds": 0}, "structure_from_the_learned_potentials": {"cell_angstrom": [10.5, 10.5, 29.0], "elements": "O O O O Si Si O Si Si Si Si O O Si O O O O Si O O O Si O O O Si Si O Si Si Si Si O O O O Si O O O Si O Si O O O O Si O O O O O O Si Si O Si O O O O O Si O O O O Si O O Hf O O O O O O O O O O O O O O Hf O Hf O Hf O O Hf O O O O O Hf Hf O Hf O O O O O Hf O Hf Hf Hf O Hf O Hf O Hf O O O O O O Hf Hf Hf O Hf O O O Hf Hf Hf O O O O Hf Hf O O Gd O O O Gd Sm O O Sm O O O O Sm O Sm Gd Gd O", "tags": "11100110101111110100100100100100010101110111101110000011010011101010010111211112112221122211221212112121222222211222121212121112221211212112111211111111111111111111", "positions_angstrom": [[1.487, 4.356, 11.196], [2.347, 3.13, 13.302], [3.156, 5.772, 12.737], [1.158, 9.436, 7.14], [10.282, 9.322, 7.946], [7.353, 9.909, 15.013], [1.638, 2.822, 16.061], [3.871, 9.848, 6.454], [1.927, 4.703, 12.732], [7.702, 5.45, 6.406], [3.84, 0.18, 9.377], [4.982, 9.859, 10.197], [1.084, 6.702, 10.196], [9.883, 7.888, 16.958], [6.842, 9.678, 11.918], [8.341, 7.385, 11.98], [6.388, 6.367, 6.206], [0.355, 1.043, 13.904], [8.786, 3.986, 8.799], [4.925, 8.612, 6.284], [10.252, 4.548, 9.204], [4.45, 1.598, 8.776], [5.206, 7.167, 6.967], [9.081, 2.133, 12.294], [5.641, 7.363, 8.532], [8.546, 9.056, 5.366], [5.223, 9.78, 11.802], [4.771, 2.083, 7.262], [7.656, 3.997, 5.671], [1.151, 5.17, 9.775], [1.164, 9.407, 5.528], [3.706, 4.853, 7.862], [9.131, 0.048, 5.769], [4.848, 4.928, 9.023], [3.899, 6.18, 6.927], [8.103, 3.349, 10.125], [9.299, 10.493, 7.399], [7.365, 6.059, 11.954], [6.581, 2.821, 12.319], [4.542, 8.522, 12.58], [9.624, 7.906, 7.486], [9.427, 0.836, 13.184], [4.592, 0.632, 12.458], [7.995, 3.255, 11.737], [4.082, 3.748, 15.084], [0.422, 7.996, 5.12], [2.579, 0.185, 10.445], [4.476, 6.757, 10.942], [5.434, 6.273, 9.747], [3.931, 3.467, 7.031], [6.352, 2.299, 7.13], [4.395, 0.877, 6.219], [0.125, 0.099, 5.063], [2.744, 9.601, 5.269], [5.896, 0.555, 18.099], [2.774, 2.828, 14.886], [9.46, 7.758, 5.85], [9.359, 9.897, 12.383], [7.792, 2.586, 6.477], [8.871, 6.288, 5.63], [6.866, 5.928, 10.428], [8.289, 4.771, 12.33], [6.05, 6.208, 12.927], [8.246, 1.367, 5.487], [8.082, 8.864, 12.537], [8.867, 2.793, 7.688], [4.149, 7.04, 14.535], [2.251, 5.004, 8.561], [7.91, 5.144, 8.011], [4.502, 6.835, 12.698], [3.472, 9.816, 8.042], [10.464, 9.44, 9.514], [1.963, 2.642, 18.528], [3.398, 1.327, 14.761], [1.536, 9.578, 23.935], [1.797, 9.117, 13.0], [8.517, 9.566, 20.238], [8.71, 7.869, 18.197], [3.231, 7.774, 18.431], [6.779, 6.08, 23.937], [3.253, 9.651, 20.166], [0.497, 6.098, 19.986], [1.851, 7.827, 22.118], [9.594, 9.583, 23.885], [9.59, 6.087, 23.892], [9.126, 2.833, 16.439], [0.642, 4.342, 18.154], [5.631, 0.83, 23.506], [4.381, 4.337, 21.924], [8.223, 6.083, 22.415], [2.703, 9.443, 16.434], [4.658, 7.872, 19.857], [4.381, 0.83, 21.92], [7.107, 4.332, 22.122], [7.16, 6.145, 18.674], [7.106, 0.831, 22.121], [5.809, 6.072, 20.155], [4.337, 6.09, 23.883], [0.793, 0.883, 18.094], [3.246, 6.015, 20.237], [5.635, 4.331, 23.509], [4.723, 0.928, 19.781], [7.105, 7.832, 22.124], [4.66, 4.36, 19.717], [1.854, 0.83, 22.117], [9.633, 0.831, 21.931], [9.593, 2.581, 23.886], [6.78, 9.582, 23.937], [1.852, 4.334, 22.112], [2.969, 9.579, 22.401], [4.338, 9.582, 23.874], [9.862, 0.895, 19.808], [2.078, 9.583, 18.445], [0.388, 0.829, 23.512], [9.632, 4.334, 21.932], [5.631, 7.831, 23.51], [10.224, 9.206, 16.136], [0.389, 4.33, 23.513], [8.255, 4.403, 18.378], [0.386, 7.828, 23.516], [0.545, 9.585, 19.896], [1.535, 6.076, 23.936], [3.228, 4.332, 18.222], [1.536, 2.583, 23.929], [3.315, 0.937, 18.227], [3.286, 2.613, 20.203], [7.405, 2.55, 17.686], [2.972, 6.081, 22.404], [8.221, 9.582, 22.414], [4.338, 2.582, 23.874], [9.751, 4.286, 19.796], [6.78, 2.581, 23.933], [5.782, 9.621, 20.111], [6.082, 7.865, 18.294], [8.223, 2.581, 22.412], [9.954, 7.854, 19.92], [2.97, 2.583, 22.399], [5.815, 2.705, 19.439], [8.6, 2.558, 20.277], [9.634, 7.828, 21.931], [8.502, 6.156, 20.27], [1.972, 6.06, 18.547], [7.227, 9.601, 18.576], [4.38, 7.83, 21.922], [0.888, 5.148, 13.89], [2.171, 7.931, 14.86], [7.453, 9.548, 16.543], [5.874, 10.451, 14.702], [0.682, 7.81, 18.06], [2.398, 0.685, 12.676], [5.61, 2.084, 13.988], [8.556, 0.832, 18.214], [2.147, 6.098, 16.44], [1.351, 8.646, 10.81], [8.38, 0.66, 14.499], [7.792, 8.647, 14.121], [9.669, 6.524, 16.189], [0.581, 2.596, 19.98], [10.213, 0.968, 16.128], [6.263, 2.34, 16.145], [0.064, 4.597, 15.891], [4.503, 0.221, 16.387], [4.267, 5.556, 16.172], [5.719, 5.026, 17.823]]}, "structure_after_r2SCAN": {"cell_angstrom": [10.5, 10.5, 29.0], "elements": "O O O O Si Si O Si Si Si Si O O Si O O O O Si O O O Si O O O Si Si O Si Si Si Si O O O O Si O O O Si O Si O O O O Si O O O O O O Si Si O Si O O O O O Si O O O O Si O O Hf O O O O O O O O O O O O O O Hf O Hf O Hf O O Hf O O O O O Hf Hf O Hf O O O O O Hf O Hf Hf Hf O Hf O Hf O Hf O O O O O O Hf Hf Hf O Hf O O O Hf Hf Hf O O O O Hf Hf O O Gd O O O Gd Sm O O Sm O O O O Sm O Sm Gd Gd O", "tags": "11100110101111110100100100100100010101110111101110000011010011101010010111211112112221122211221212112121222222211222121212121112221211212112111211111111111111111111", "positions_angstrom": [[1.638, 4.325, 11.158], [2.469, 3.288, 13.315], [3.393, 5.773, 12.7], [1.158, 9.436, 7.14], [10.282, 9.322, 7.946], [7.526, 10.105, 14.882], [1.808, 3.024, 16.046], [3.871, 9.848, 6.454], [2.087, 4.82, 12.65], [7.702, 5.45, 6.406], [3.882, 0.198, 9.339], [5.036, 9.888, 10.134], [1.062, 6.637, 10.245], [10.074, 8.178, 16.829], [6.951, 9.904, 11.841], [8.406, 7.601, 11.814], [6.388, 6.367, 6.206], [0.467, 1.296, 13.734], [8.786, 3.986, 8.799], [4.925, 8.612, 6.284], [10.263, 4.487, 9.244], [4.45, 1.598, 8.776], [5.206, 7.167, 6.967], [9.072, 2.367, 12.27], [5.641, 7.363, 8.532], [8.546, 9.056, 5.366], [5.329, 9.938, 11.727], [4.771, 2.083, 7.262], [7.656, 3.997, 5.671], [1.164, 5.127, 9.77], [1.164, 9.407, 5.528], [3.706, 4.853, 7.862], [9.131, 0.048, 5.769], [4.825, 4.948, 9.057], [3.899, 6.18, 6.927], [8.063, 3.404, 10.094], [9.299, 10.493, 7.399], [7.463, 6.258, 11.879], [6.571, 3.248, 12.216], [4.669, 8.687, 12.507], [9.624, 7.906, 7.486], [9.525, 1.051, 13.059], [4.704, 0.818, 12.324], [8.038, 3.503, 11.686], [4.226, 3.897, 15.087], [0.422, 7.996, 5.12], [2.631, 0.294, 10.381], [4.508, 6.901, 10.91], [5.439, 6.299, 9.741], [3.931, 3.467, 7.031], [6.352, 2.299, 7.13], [4.395, 0.877, 6.219], [0.125, 0.099, 5.063], [2.744, 9.601, 5.269], [6.206, 0.946, 18.028], [2.931, 2.972, 14.864], [9.46, 7.758, 5.85], [9.463, 10.131, 12.25], [7.792, 2.586, 6.477], [8.871, 6.288, 5.63], [6.883, 5.99, 10.408], [8.448, 5.004, 12.238], [6.182, 6.428, 12.896], [8.246, 1.367, 5.487], [8.207, 9.075, 12.4], [8.867, 2.793, 7.688], [4.204, 7.278, 14.405], [2.251, 5.004, 8.561], [7.91, 5.144, 8.011], [4.608, 7.0, 12.652], [3.472, 9.816, 8.042], [10.509, 9.426, 9.515], [2.202, 2.965, 18.4], [3.526, 1.468, 14.721], [1.825, 9.934, 23.763], [1.904, 9.331, 12.934], [8.777, 9.91, 20.109], [8.935, 8.251, 18.077], [3.448, 8.1, 18.32], [7.067, 6.436, 23.765], [3.517, 9.99, 20.037], [0.745, 6.44, 19.848], [2.139, 8.184, 21.946], [9.882, 9.939, 23.713], [9.879, 6.443, 23.72], [9.249, 3.103, 16.33], [0.871, 4.66, 18.055], [5.92, 1.186, 23.334], [4.67, 4.693, 21.753], [8.512, 6.439, 22.243], [2.881, 9.751, 16.375], [4.908, 8.204, 19.701], [4.669, 1.186, 21.748], [7.395, 4.688, 21.95], [7.394, 6.476, 18.526], [7.394, 1.187, 21.949], [6.07, 6.412, 20.016], [4.625, 6.446, 23.711], [1.053, 1.181, 18.038], [3.509, 6.352, 20.085], [5.924, 4.688, 23.337], [4.978, 1.293, 19.644], [7.394, 8.188, 21.952], [4.907, 4.722, 19.553], [2.143, 1.186, 21.946], [9.922, 1.188, 21.759], [9.881, 2.937, 23.714], [7.068, 9.938, 23.765], [2.14, 4.69, 21.94], [3.257, 9.935, 22.229], [4.626, 9.939, 23.702], [10.132, 1.218, 19.662], [2.318, 9.923, 18.351], [0.677, 1.186, 23.34], [9.921, 4.69, 21.76], [5.919, 8.187, 23.338], [10.466, 9.418, 15.916], [0.678, 4.686, 23.341], [8.472, 4.732, 18.251], [0.675, 8.185, 23.344], [0.796, 9.887, 19.778], [1.824, 6.432, 23.764], [3.444, 4.662, 18.089], [1.824, 2.94, 23.757], [3.571, 1.259, 18.121], [3.542, 2.964, 20.058], [7.608, 2.821, 17.582], [3.26, 6.437, 22.232], [8.51, 9.938, 22.242], [4.627, 2.938, 23.702], [9.987, 4.617, 19.632], [7.068, 2.937, 23.761], [6.023, 9.96, 19.969], [6.322, 8.21, 18.176], [8.512, 2.937, 22.24], [10.199, 8.179, 19.764], [3.259, 2.939, 22.227], [6.053, 3.069, 19.33], [8.857, 2.886, 20.115], [9.922, 8.184, 21.759], [8.753, 6.514, 20.106], [2.191, 6.379, 18.413], [7.474, 9.939, 18.476], [4.669, 8.186, 21.75], [1.013, 5.392, 13.716], [2.234, 8.26, 14.806], [7.615, 9.842, 16.437], [6.034, 10.597, 14.545], [0.888, 8.121, 17.911], [2.482, 0.91, 12.515], [5.737, 2.318, 13.877], [8.826, 1.113, 18.084], [2.292, 6.372, 16.339], [1.559, 8.635, 10.714], [8.516, 0.87, 14.391], [7.987, 8.839, 14.006], [9.744, 6.808, 16.119], [0.822, 2.93, 19.84], [10.418, 1.233, 16.014], [6.463, 2.59, 16.067], [0.176, 4.877, 15.732], [4.781, 0.418, 16.304], [4.432, 5.799, 16.019], [5.929, 5.38, 17.707]]}, "notes_on_the_results": {"known_limit": "Where our DFT code holds a lanthanide's 4f shell in the core, it uses pslibrary's PAW files with an added f projector. That projector was set by agreement with VASP, so a repeat in VASP isn't wholly independent. "}, "run_times": ["melt and quench of 2 cells with the learned potential PET-MAD, 64 runs (164 atoms): 3,923 to 6,856 s each on 4 vCPUs (AMD EPYC).", "r²SCAN relaxation in VASP, 127 runs (164 atoms): 1,276 to 7,498 s each on 16 vCPUs (AMD EPYC, Intel Xeon).", "HSE06 single point in VASP, 4 runs (164 atoms): 1,474 to 2,266 s each on 16 vCPUs (AMD EPYC)."]}